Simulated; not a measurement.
{"formula": "ScHfTa2C4", "space_group": "P2/m", "property": "plasma frequency and Fermi velocity", "method": {"name": "r²SCAN", "program": "The DFT code and BoltzTraP2 26.3.1", "known_error": "In our tests on 28 metals, its plasma frequencies missed the measured ones by 13% in the median and were mostly too high, most of all in the magnets Fe and FeSn, at 1.7 and 2.6 times the measured."}, "notes": ["BoltzTraP2 interpolated the bands from 612 irreducible k-points. The sums over the Fermi surface are at 300 K, without spin–orbit coupling. The plasma frequency is Drude's, unscreened. All electrons are taken to have one mean free path λ, which isn't calculated. Correlations that make electrons heavier are left out."], "structure": {"cell": {"a": 5.54, "b": 3.201, "c": 5.585, "beta": 109.22}, "sites": [["Sc", "1a", 0, 0, 0], ["Hf", "1e", 0.5, 0.5, 0], ["Ta", "1f", 0, 0.5, 0.5], ["Ta", "1g", 0.5, 0, 0.5], ["C", "2m", 0.2475, 0, 0.739], ["C", "2n", 0.2561, 0.5, 0.2637]], "relaxed_in": "r²SCAN", "starting_structure": "a calculated one from the Alexandria database"}, "values": {"plasma_frequency_eV": 5.45, "rms_fermi_velocity_1e5_m_per_s": 8.38, "resistivity_times_mean_free_path_1e-16_ohm_m2": 14.1, "lowest_plasma_frequency_eV": 5.4, "highest_plasma_frequency_eV": 5.5, "resistivity_times_mean_free_path_along_best_axis_1e-16_ohm_m2": 13.8, "resistivity_times_mean_free_path_along_worst_axis_1e-16_ohm_m2": 14.3}, "ground_state": {"method": "r²SCAN", "program": "dft", "energy_above_hull_meV_per_atom": 0, "magnetic_order": "none"}, "notes_on_the_results": {"notes": ["The plasma frequency is 5.50 eV along b, 5.46 at 16° from a and 5.40 at 16° from the normal to the ab plane, with a root mean square of 5.45. On their own k-mesh, these sums have 0.19 states per eV and atom at the Fermi level.", "The resistivity times λ is 13.8 × 10⁻¹⁶ Ω m² along b, 14.0 along a and 14.3 normal to the ab plane, with a harmonic mean of 14.1."]}, "run_times": {"this_property": ["r²SCAN single point with band energies, 3 runs (8 atoms, 432 k-points): from 8 s (bands at 225 k-points) to 12 s (bands at 320 k-points) on 16 vCPUs (AMD EPYC), summing to 31 s.", "BoltzTraP2, band interpolation and Boltzmann transport, 2 runs (8 atoms, 6 bands): 7 s (225 irreducible k-points) and 10 s (612 irreducible k-points) on 4 vCPUs (AMD EPYC).", "Together these used 9.4 vCPU-minutes."]}}